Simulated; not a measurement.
{"subject": "2H-MoSe₂ with As on 1.56% of the Se sites (5.0×10²⁰ cm⁻³)", "series": ["Dopants on 1.56% of the Se sites of 2H-MoSe₂ (5.0×10²⁰ cm⁻³)", "As on Se in 2H-MoSe₂"], "host": {"name": "2H-MoSe₂", "space_group": "P6_3/mmc", "conventional_vectors_ang": {"a": [3.305, 0.0, 0.0], "b": [-1.653, 2.863, 0.0], "c": [0.0, 0.0, 13.093]}, "about": "Its lattice was relaxed beforehand in our DFT code, with r²SCAN+rVV10. It's the bulk layered crystal, and not a monolayer. Where the cell has several layers, only one holds a dopant.", "conduction_edge_at": "0.54 of the way from Γ to K", "valence_edge_at": "Γ"}, "cell": {"about": "One neutral dopant in a periodic cell with the undoped lattice, so the dopants form an ordered array, all of them substitutional, with no pairs, clusters or compensating defects. It doesn't show whether so much can be dissolved, or how much of it would be active in a real sample. In particular, one neutral dopant can't form a negative DX centre by taking another's electron.", "formula": "Mo32Se63As", "nearest_dopants_apart_ang": 13.1, "vectors_ang": [[0.0, 0.0, -13.093], [6.611, -11.45, 0.0], [-13.221, 0.0, 0.0]]}, "structure": {"method": "r²SCAN+rVV10 in VASP 6.6.1 (our patched build), on a k-mesh of 3×3×3, through Γ, with our own optimiser. PBEsol first relaxed 6 starts with no symmetry in a cell of 72 atoms: the dopant on its site, with its neighbours moved out or in, with a bond broken in either of two ways, and shaken. r²SCAN+rVV10 then relaxed the lowest few there, each with the symmetry that it nearly had, and the best once more with no symmetry and a bond stretched. The lowest, and up to three others that might be lower at this concentration, were then relaxed in this cell. A form with less symmetry is taken only if it's lower by about 0.03 eV. In r²SCAN+rVV10, a dopant whose valence differs from the replaced atom's began with a moment, and unless one is given lost it, or was lower without it. A hybrid's own relaxation, which wasn't run, might trap a carrier that this leaves free.", "site": "Se site, beside 3 Mo", "point_group": "3m", "keeps_the_site's_symmetry": true, "dopant's_move_ang": 0.02, "bonds_ang": ["Mo 2.538", "Mo 2.538", "Mo 2.538"], "the_replaced_atom's_bonds_ang": ["Mo 2.530", "Mo 2.530", "Mo 2.530"], "atoms_near_the_dopant_ang": ["As 0.000 0.000 0.000", "Mo 1.646 -0.950 1.683", "Mo -1.646 -0.950 1.683", "Mo 0.000 1.901 1.683", "Se -3.295 0.001 0.022", "Se 3.295 0.001 0.022", "Se 1.646 -2.854 0.022", "Se -1.646 -2.854 0.022", "Se -1.648 2.853 0.022", "Se 1.649 2.853 0.022", "Se 0.000 0.000 3.341", "Se 1.650 -0.953 -3.194", "Se -1.650 -0.953 -3.194", "Se 0.000 1.905 -3.194", "Mo 0.000 -3.826 1.674", "Mo -3.313 1.913 1.674", "Mo 3.313 1.913 1.674"]}, "lattice_strain": {"method": "r²SCAN+rVV10 in VASP 6.6.1 (our patched build): the doped cell's stress, less the undoped cell's and corrected for the plane waves' cutoff and the forces left on its atoms, over the host's stiffness. This is the strain that would free the cell, to first order, averaged over the dopant's orientations. It includes the free carriers' own effect. The bands below are at the undoped lattice, and the gap's further change is the undoped host's under this strain, in r²SCAN+rVV10.", "known_error": "Against measured lattices, for 17 dopants in Si, Ge, diamond, GaAs, GaSb and two oxides, the median error in the strain over the dopants' density was 0.25 Å³, or 9%, with every sign right, which passed our check. In those oxides, Nb's in SrTiO₃ was 1% too large, and Sn's in In₂O₃ 37% too small. It has no layered host. ", "mean_linear_strain_percent": -0.128, "by_axis_percent": {"across c": 0.135, "along c": -0.654}, "linear_strain_over_the_dopants'_density_ang3": -2.53, "gap's_further_change_eV": -0.035}, "bands": {"method": "Each method is a self-consistent run in VASP 6.6.1 (our patched build) on the structure above, with a Gaussian smearing of 0.08 eV and no spin–orbit coupling. Our own script unfolds its orbitals by projecting them on the host's Bloch states. A doped cell's band edge is where most of the weight of the host's edge state has gone, so the dopant's own states may lie in the gap beyond it. Where the dopant splits degenerate states, an edge or valley is the mean of those that fold onto one k-point of the cell. Changes are from the same cell with no dopant, and an edge's own shift is against the mean potential at the cores of the host's atoms beyond the dopant's neighbours. A share on an atom is that of the weight within all the atoms' spheres. Carriers count as free where over half of their orbital (or 35%, if that gives a whole number of them) lies on the host's few states nearest the edge, or nearly all on its nearest dozen, and the edge itself holds some. Two filled orbitals that share one such state evenly count as one. The plane waves reach 330 eV, with the PAW files As_GW, Mo_sv and Se_GW. The undoped host's Fermi surface for that many carriers comes from fine k-meshes of its primitive cell, in the same method, at 0 K, and gives the rigid bands' values. The unfolded band's shift and slope at 2 pairs of k-points then give the values with the dopant, and those with the same carriers in a uniform background in its place. Those points lie away from the array's Bragg planes, on HSE06's surface for the nearest of 0.5, 1, 2 or 3 carriers in the cell. An ordered array also slows an orbital just by mixing in the host's states that it folds nearby, as a random alloy wouldn't. So the slope is divided by that which the same mixture of up to 14 of the nearest would have in the rigid bands. The Fermi level and the edges keep the array's repulsion between those states, except among nearly level ones, whose mean is taken. The optical mass is ne²/ε₀ωp², with ωp unscreened, so a measured plasma edge lies lower by about √ε∞. It has no enhancement by phonons. None of these functionals has the carriers' dynamical screening, which narrows a real doped crystal's gap, and only the hybrid has part of their exchange. The array folds host states near the valence edge onto each other, and the dopant's self-consistent potential mixes them. The scattering potential is the root-mean-square matrix element between those that first become nearly level, about 0.30 eV from the edge and 0.95 Å⁻¹ apart, times the cell's volume. Where a second band is nearly level at the same wavevector, the mean includes the element with it too, which may be zero by symmetry. In the Born approximation the rate of scattering between them goes as its square. It isn't a mobility, and says nothing of scattering between other states. It's left out where the dopant mixes them strongly with further levels.", "known_error": "The masses missed our check against measured plasma energies: for 10 pairs of host and dopant, HSE06's median error was 32%, and the meta-GGAs' 19 to 34%. In HSE06, Mo in In₂O₃ got no mass, and counts as a miss. P in Ge was within 1%, Sn in In₂O₃ about 10% too light, C in GaAs 45% too heavy, and Nb in SrTiO₃ 65% too light. Two labs' masses for Al in ZnO themselves differ by a factor of 1.8. The rise of the absorption edge, or of the Fermi level over the valence edge, missed our check: for 10 donors in oxides and GaN, HSE06's was always above the measured one, by a median of 0.24 eV, or 82%, and the meta-GGAs' by 0.23 to 0.29 eV. It had the right order in 39 of the 41 pairs of one lab's samples that differ by over 0.05 eV. The gap's narrowing by carriers missed our check: for Si in β-Ga₂O₃ and Zn in GaAs, HSE06 gave only about 12% of that inferred from measurements, and the meta-GGAs about 5%. In our tests on F in ZnO and Al in Si, a cutoff of 620 eV with finer grids moved the meta-GGAs' change of gap, Fermi level and mass by at most 1%. For Al in 54 atoms of Si, a finer k-mesh moved HSE06's by 3%, 1% and under 1%. The array's shape matters. For 147 dopants in two shapes of cell, scaled to one concentration, r²SCAN's change of gap differed by a median of 0.012 eV (28% of it), and for one in ten by over 0.04 eV, or more than its own size. Between two shapes of cell, for 120 donors and acceptors in r²SCAN, the dopant's effect on the Fermi level differed by a median of 0.006 eV (2% of its depth), and for one in ten by over 0.04 eV (9%). Its effect on the mass differed by under 4% of the mass for nine in ten. ", "r²SCAN, a meta-GGA": {"k_mesh": "4×4×4, shifted off Γ", "spin": "It was run without spin.", "outcome": "Each dopant gives 1 free hole to the host's valence band, or 5.0×10²⁰ cm⁻³.", "undoped_gap_eV": 0.998, "gap_change_eV": -0.037, "conduction_edge": {"shift_eV": 0.02, "weight_kept_percent": 99, "on_the_dopant_percent": 0.2}, "valence_edge": {"shift_eV": 0.057, "weight_kept_percent": 96, "on_the_dopant_percent": 2.1}, "next_valleys": [{"band": "conduction", "at": "0.25 of the way from K to H", "from_the_edge_when_undoped_eV": 0.179, "change_eV": -0.004}, {"band": "valence", "at": "K", "from_the_edge_when_undoped_eV": 0.323, "change_eV": -0.028}], "free_holes": {"with_the_dopant": {"fermi_level_below_the_valence_edge_eV": 0.206, "fermi_level_below_the_conduction_edge_eV": 1.166, "optical_mass_in_electron_masses": 1.04, "unscreened_plasma_energy_eV": 0.82}, "undoped_in_a_uniform_background": {"gap_change_eV": 0.007, "fermi_level_below_the_valence_edge_eV": 0.239, "optical_mass_in_electron_masses": 0.961, "unscreened_plasma_energy_eV": 0.851}, "undoped_with_rigid_bands": {"fermi_level_below_the_valence_edge_eV": 0.24, "optical_mass_in_electron_masses": 0.957, "optical_mass_by_axis": {"across c": 0.868}, "unscreened_plasma_energy_eV": 0.853, "states_at_the_fermi_level_per_eV_cm3": 3.3e+21}, "rigid_bands'_change_with_spin_orbit_coupling": {"fermi_level's_depth_eV": 0.002, "optical_mass_percent": 0}}, "band_at_the_fermi_surface": {"slope_over_the_undoped_band's": 0.92, "at_each_pair_of_k_points": [0.93, 0.92], "with_only_the_seven_nearest_put_down_to_the_array": 0.89, "with_the_array's_own_slowing": 0.75, "weight_kept_percent": 76, "on_the_dopant_percent": 4.8, "mostly_in_its_shell": "p", "on_the_replaced_atom_when_undoped_percent": 0.5}}, "TASK, a meta-GGA made for band gaps": {"k_mesh": "4×4×4, shifted off Γ", "spin": "It was run without spin.", "outcome": "Each dopant gives 1 free hole to the host's valence band, or 5.0×10²⁰ cm⁻³.", "undoped_gap_eV": 1.223, "gap_change_eV": -0.046, "conduction_edge": {"shift_eV": 0.018, "weight_kept_percent": 98, "on_the_dopant_percent": 0.2}, "valence_edge": {"shift_eV": 0.063, "weight_kept_percent": 96, "on_the_dopant_percent": 2.0}, "next_valleys": [{"band": "conduction", "at": "0.25 of the way from K to H", "from_the_edge_when_undoped_eV": 0.033, "change_eV": -0.001}, {"band": "valence", "at": "K", "from_the_edge_when_undoped_eV": 0.33, "change_eV": -0.034}], "free_holes": {"with_the_dopant": {"fermi_level_below_the_valence_edge_eV": 0.218, "fermi_level_below_the_conduction_edge_eV": 1.395, "optical_mass_in_electron_masses": 0.978, "unscreened_plasma_energy_eV": 0.843}, "undoped_in_a_uniform_background": {"gap_change_eV": 0.005, "fermi_level_below_the_valence_edge_eV": 0.253, "optical_mass_in_electron_masses": 0.913, "unscreened_plasma_energy_eV": 0.873}, "undoped_with_rigid_bands": {"fermi_level_below_the_valence_edge_eV": 0.254, "optical_mass_in_electron_masses": 0.91, "optical_mass_by_axis": {"across c": 0.832, "along c": 1.12}, "unscreened_plasma_energy_eV": 0.874, "states_at_the_fermi_level_per_eV_cm3": 3.1e+21}}, "band_at_the_fermi_surface": {"slope_over_the_undoped_band's": 0.93, "at_each_pair_of_k_points": [0.93, 0.93], "with_only_the_seven_nearest_put_down_to_the_array": 0.9, "with_the_array's_own_slowing": 0.75, "weight_kept_percent": 76, "on_the_dopant_percent": 4.7, "mostly_in_its_shell": "p", "on_the_replaced_atom_when_undoped_percent": 0.5}}, "LAK, a meta-GGA made for gaps and bonding": {"k_mesh": "4×4×4, shifted off Γ", "spin": "It was run without spin.", "outcome": "Each dopant gives 1 free hole to the host's valence band, or 5.0×10²⁰ cm⁻³.", "undoped_gap_eV": 1.063, "gap_change_eV": -0.041, "conduction_edge": {"shift_eV": 0.021, "weight_kept_percent": 99, "on_the_dopant_percent": 0.2}, "valence_edge": {"shift_eV": 0.062, "weight_kept_percent": 96, "on_the_dopant_percent": 2.0}, "next_valleys": [{"band": "conduction", "at": "0.25 of the way from K to H", "from_the_edge_when_undoped_eV": 0.172, "change_eV": -0.001}, {"band": "valence", "at": "K", "from_the_edge_when_undoped_eV": 0.315, "change_eV": -0.025}], "free_holes": {"with_the_dopant": {"fermi_level_below_the_valence_edge_eV": 0.211, "fermi_level_below_the_conduction_edge_eV": 1.233, "optical_mass_in_electron_masses": 1.02, "unscreened_plasma_energy_eV": 0.827}, "undoped_in_a_uniform_background": {"gap_change_eV": 0.002, "fermi_level_below_the_valence_edge_eV": 0.243, "optical_mass_in_electron_masses": 0.949, "unscreened_plasma_energy_eV": 0.856}, "undoped_with_rigid_bands": {"fermi_level_below_the_valence_edge_eV": 0.244, "optical_mass_in_electron_masses": 0.948, "optical_mass_by_axis": {"across c": 0.871, "along c": 1.15}, "unscreened_plasma_energy_eV": 0.857, "states_at_the_fermi_level_per_eV_cm3": 3.2e+21}}, "band_at_the_fermi_surface": {"slope_over_the_undoped_band's": 0.93, "at_each_pair_of_k_points": [0.93, 0.93], "with_only_the_seven_nearest_put_down_to_the_array": 0.9, "with_the_array's_own_slowing": 0.77, "weight_kept_percent": 77, "on_the_dopant_percent": 4.5, "mostly_in_its_shell": "p", "on_the_replaced_atom_when_undoped_percent": 0.5}, "scattering_potential_for_holes_eV_ang3": 3.0}, "no_result": {"HSE06": "It wasn't run in this cell."}}, "run_times": ["PBEsol relaxation of a doped cell in VASP, 6 runs (72 atoms): 628 to 2,112 s each on 8 vCPUs (AMD EPYC, Intel Xeon).", "r²SCAN+rVV10 relaxation of a doped cell in VASP, 3 runs (72 to 96 atoms): 1,494 to 2,495 s each on 32 vCPUs (AMD EPYC, Intel Xeon).", "r²SCAN bands of the doped cell in VASP (96 atoms): 1,489 s on 32 vCPUs (Intel Xeon).", "r²SCAN+rVV10 stress of the doped cell in VASP (96 atoms): 1,600 s on 32 vCPUs (Intel Xeon).", "r²SCAN+rVV10 stress of the undoped cell in VASP (96 atoms): 1,075 s on 32 vCPUs (Intel Xeon).", "r²SCAN bands of the undoped cell in VASP (96 atoms): 1,536 s on 32 vCPUs (Intel Xeon).", "r²SCAN bands of the undoped cell with carriers in a uniform background in VASP (96 atoms): 1,561 s on 32 vCPUs (AMD EPYC).", "TASK bands of the doped cell in VASP (96 atoms): 1,337 s on 32 vCPUs (Intel Xeon).", "TASK bands of the undoped cell in VASP (96 atoms): 1,560 s on 32 vCPUs (AMD EPYC).", "TASK bands of the undoped cell with carriers in a uniform background in VASP (96 atoms): 1,196 s on 32 vCPUs (AMD EPYC).", "LAK bands of the doped cell in VASP (96 atoms): 1,444 s on 32 vCPUs (AMD EPYC).", "LAK bands of the undoped cell in VASP (96 atoms): 1,553 s on 32 vCPUs (AMD EPYC).", "LAK bands of the undoped cell with carriers in a uniform background in VASP (96 atoms): 1,400 s on 32 vCPUs (Intel Xeon)."]}